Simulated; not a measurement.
{"formula": "Ag4Mo5O17", "space_group": "P-1", "property": "relaxed structure and formation energy", "method": {"name": "r²SCAN", "program": "dft", "known_error": "On oxides and halides in our tests, it missed measured formation enthalpies by 0.07 eV per atom and volumes by 1% on average. Its competing phases and elements may have used any of our builds. Put on one zero, their energies agreed within 0.13 meV per atom in nine of ten, but about one magnetic run in fifty ended in another state."}, "notes": ["A learned potential took the relaxation's first steps, and DFT finished it. No distortion of lower symmetry was looked for, except any that an order of spins or orbitals brings, so the crystal may be unstable against one.", "The hull is built from a list of measured and predicted phases of these elements, in the same method. Most of those were relaxed by a learned potential and then loosely by DFT, which in a few left the potential's cell as it was.", "In our tests the cohesive energies of 22 transition metals missed by 0.4 eV per atom on average, and a compound carries its elements' errors in proportion.", "A label such as Ag1 counts that element's sites, in the structure's order.", "The formation energy is relative to fcc Ag, bcc Mo and O₂ molecules.", "Our list of phases has no other structure of this formula, so none was compared.", "r²SCAN puts Cu's and Ag's filled d levels too high, so such a compound's gap is typically 0.8 to 1.5 eV too narrow, and can close."], "structure": {"cell": {"a": 7.255, "b": 9.674, "c": 11.415, "alpha": 108.03, "beta": 92.97, "gamma": 106.81}, "sites": [["Ag", "2i", 0.0476, 0.2896, 0.0809], ["Ag", "2i", 0.1741, 0.8949, 0.2727], ["Ag", "2i", 0.2127, 0.7707, 0.5325], ["Ag", "2i", 0.3086, 0.4786, 0.4068], ["Mo", "2i", 0.157, 0.4499, 0.6818], ["Mo", "2i", 0.268, 0.0459, 0.8509], ["Mo", "2i", 0.3635, 0.1861, 0.6208], ["Mo", "2i", 0.375, 0.628, 0.0265], ["Mo", "2i", 0.4913, 0.2128, 0.1908], ["O", "2i", 0.0359, 0.4893, 0.2644], ["O", "2i", 0.0641, 0.0921, 0.8942], ["O", "2i", 0.0982, 0.3956, 0.5172], ["O", "2i", 0.1128, 0.267, 0.7028], ["O", "2i", 0.1684, 0.6733, 0.0642], ["O", "2i", 0.2284, 0.8623, 0.8626], ["O", "2i", 0.2305, 0.0077, 0.679], ["O", "2i", 0.2301, 0.1006, 0.4738], ["O", "2i", 0.28, 0.2565, 0.2192], ["O", "2i", 0.331, 0.4428, 0.0318], ["O", "2i", 0.3392, 0.5891, 0.8501], ["O", "2i", 0.3383, 0.6624, 0.6649], ["O", "2i", 0.4105, 0.8418, 0.3975], ["O", "2i", 0.4314, 0.3921, 0.646], ["O", "2i", 0.439, 0.0264, 0.1986], ["O", "2i", 0.4493, 0.1665, 0.0079], ["O", "2i", 0.4458, 0.2482, 0.8285]], "relaxed_in": "r²SCAN", "before_relaxation": {"source": "a guess, made by putting other elements into another crystal's structure, and relaxing or resizing it with learned potentials", "space_group": "P-1", "cell": {"a": 7.304, "b": 9.641, "c": 11.517, "alpha": 107.81, "beta": 91.09, "gamma": 107.46}, "sites": [["Ag", "2i", 0.0439, 0.2889, 0.0776], ["Ag", "2i", 0.1743, 0.8922, 0.2736], ["Ag", "2i", 0.216, 0.7681, 0.5406], ["Ag", "2i", 0.2824, 0.4754, 0.3934], ["Mo", "2i", 0.1624, 0.451, 0.6822], ["Mo", "2i", 0.2694, 0.0466, 0.8528], ["Mo", "2i", 0.3651, 0.186, 0.6218], ["Mo", "2i", 0.3767, 0.6293, 0.0278], ["Mo", "2i", 0.4896, 0.2138, 0.1893], ["O", "2i", 0.0295, 0.4878, 0.2599], ["O", "2i", 0.0651, 0.0907, 0.8966], ["O", "2i", 0.0946, 0.3935, 0.5218], ["O", "2i", 0.1168, 0.2675, 0.7062], ["O", "2i", 0.172, 0.6749, 0.0692], ["O", "2i", 0.2317, 0.8623, 0.8668], ["O", "2i", 0.2329, 0.0067, 0.683], ["O", "2i", 0.2337, 0.0988, 0.4796], ["O", "2i", 0.2794, 0.2567, 0.2221], ["O", "2i", 0.3322, 0.4426, 0.034], ["O", "2i", 0.3402, 0.59, 0.8536], ["O", "2i", 0.3441, 0.6622, 0.6681], ["O", "2i", 0.4095, 0.8408, 0.4011], ["O", "2i", 0.4325, 0.3927, 0.6427], ["O", "2i", 0.4396, 0.0271, 0.1996], ["O", "2i", 0.4464, 0.1673, 0.0086], ["O", "2i", 0.4485, 0.2479, 0.8286]]}}, "values": {"formation_energy_eV_per_atom": -1.674, "energy_above_hull_meV_per_atom": 0, "cohesive_energy_eV_per_atom": 5.06, "band_gap_eV": 1.77, "gap_is_direct": true, "least_direct_gap_eV": 1.77, "density_g_per_cm3": 5.45, "volume_Å3_per_atom": 13.85, "magnetic_order": "none", "dimensions_of_bonding": 3, "is_polar": false, "nearest_neighbours_Å": {"Mo–O": 1.72, "Ag–O": 2.16}, "neighbours": {"Ag1": "6 O at 2.37 to 2.42 Å [AgO₆ octahedron, angles 81 to 98°]", "Ag2": "6 O at 2.30 to 2.65 Å [AgO₆ octahedron, uneven bonds, angles 74 to 114°]", "Ag3": "4 O (2 at 2.28, 1 at 2.35 and 1 at 2.37 Å) and 1 Ag at 3.04 Å [AgO₄ tetrahedron, angles 98 to 127°]", "Ag4": "5 O (2 at 2.16 to 2.17, 2 at 2.47 to 2.54 and 1 at 2.89 Å, the nearest two 162° apart) and 1 Ag at 3.04 Å [2 more O at 3.25 to 3.26 Å]", "Mo1": "6 O (3 at 1.74 to 1.80 and 3 at 2.09 to 2.24 Å) [MoO₆ octahedron, uneven bonds, angles 70 to 105°]", "Mo2": "6 O (5 at 1.72 to 2.11 and 1 at 2.46 Å) [MoO₆ octahedron, uneven bonds, angles 73 to 104°]", "Mo3 and Mo5": "6 O at 1.72 to 2.40 Å [MoO₆ octahedron, uneven bonds, angles 69 to 105°]", "Mo4": "6 O (4 at 1.72 to 1.92, 1 at 2.19 and 1 at 2.48 Å) [MoO₆ octahedron, uneven bonds, angles 72 to 105°]", "O1, O2, O5, O9 and O13": "1 Mo at 1.72 to 1.75 Å and 2 Ag at 2.28 to 2.65 Å", "O3": "1 Mo at 1.78 Å and 2 Ag at 2.16 and 2.28 Å", "O4, O6, O10, O14 and O15": "2 Mo (1 at 1.75 to 1.83 and 1 at 2.24 to 2.48 Å) and 1 Ag at 2.17 to 2.37 Å", "O7": "2 Mo at 1.87 and 2.04 Å (117° apart) and 1 Ag at 2.35 Å", "O8": "1 Mo at 1.72 Å and 1 Ag at 2.45 Å (Mo–O–Ag 145°)", "O11 and O16": "3 Mo at 1.92 to 2.19 Å", "O12": "2 Mo at 1.84 and 2.17 Å and 2 Ag at 2.37 and 2.89 Å", "O17": "3 Mo (1 at 1.87, 1 at 2.11 and 1 at 2.26 Å)"}, "shortest_distances_of_other_pairs_Å": {"Mo–Mo": 3.23, "Ag–Mo": 3.24}, "lowest_mixture_of_other_formulas": [{"formula": "Ag2Mo2O7", "space_group": "P2_1/c", "share_of_atoms": 0.846, "formation_energy_eV_per_atom": -1.599, "structure_is_from": "the Materials Project"}, {"formula": "MoO3", "space_group": "P2_1/c", "share_of_atoms": 0.154, "formation_energy_eV_per_atom": -2.069, "structure_is_from": "the Materials Project"}], "energy_above_that_mixture_meV_per_atom": -2}, "notes_on_the_results": {"notes": ["Through its 4 to 6 O, each Ag shares edges with 0 to 2 Ag and 0 to 1 Mo, and corners with 0 to 3 Ag (Ag–O–Ag 70 to 133°) and 5 to 8 Mo. Through its 6 O, each Mo shares edges with 0 to 1 Ag and 2 to 3 Mo, and corners with 4 to 6 Ag and 1 to 2 Mo (Mo–O–Mo 144 to 148°).", "The MoO₃ in the mixture lies 28 meV per atom below a measured form, which is in space group Pnma (COD 9014987).", "The relaxed crystal is itself among the listed phases, one built by analogy with a form of Li₄Mo₅O₁₇.", "No moments survive from a start with parallel spins.", "The band gap is direct, at Γ. The valence bands are as high at a point near k = (0.06, 0.05, 0.41), to within 0.01 eV. Here k is in the reciprocal axes of the conventional cell."]}, "run_times": {"relaxation_and_ground_state": ["The learned potential PET-MAD, first guess at the structure, which DFT may not use (52 atoms): 19 s on 4 vCPUs (Intel Xeon).", "r²SCAN single point, 2 runs (52 atoms): 20 s (18 k-points, spin-polarised) and 46 s (60 k-points) on 16 vCPUs (AMD EPYC).", "r²SCAN relaxation (52 atoms, 18 k-points, 9 steps): 28 s on 16 vCPUs (AMD EPYC).", "r²SCAN single point with band energies, 3 runs (52 atoms, 18 k-points): from 27 s (bands at 30 k-points) to 41 s (bands at 64 k-points) on 16 vCPUs, summing to 1.7 min.", "Together these used 54 vCPU-minutes."]}}